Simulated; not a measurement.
{"formula": "TlHgSbTe3", "space_group": "Cmc2_1", "property": "relaxed structure and formation energy", "method": {"name": "r²SCAN+rVV10", "program": "our DFT code"}, "notes": ["The values with spin–orbit coupling rest on a further run, with no atom moved. All the others leave it out. In our tests on six compounds, our DFT code and VASP differed by 0.01 eV per atom on average in the coupling's effect on the formation energy.", "The hull is built from a list of measured and predicted phases of these elements, in the same method. Most of those were relaxed by a learned potential and then loosely by DFT, which in a few left the potential's cell as it was.", "Without spin–orbit coupling, which lowers free atoms of Tl, Pb, Bi and Po, the cohesive energy is too high.", "A label such as Te1 counts that element's sites, in the structure's order.", "Our list of phases has no other structure of this formula, so none was compared.", "Its two gaps alone don't show whether spin–orbit coupling has inverted the bands.", "Without spin–orbit coupling, a narrow gap in r²SCAN+rVV10 of a compound of Sb, Te, Hg or Tl can be too wide as well as too narrow.", "With spin–orbit coupling a gap in r²SCAN+rVV10 is usually too narrow, unless the bands are inverted, so it needn't be nearer the real one than the gap without."], "caution": "Some of these results are doubtful; see the notes after them.", "values": {"formation_energy_eV_per_atom": -0.197, "energy_above_hull_meV_per_atom": 19, "cohesive_energy_eV_per_atom": 2.43, "band_gap_eV": 0.38, "gap_is_direct": false, "least_direct_gap_eV": 0.64, "density_g_per_cm3": 7.85, "volume_Å3_per_atom": 32.07, "magnetic_order": "none", "formation_energy_with_spin_orbit_eV_per_atom": -0.177, "band_gap_with_spin_orbit_eV": 0.23, "least_direct_gap_with_spin_orbit_eV": 0.48, "dimensions_of_bonding": 3, "is_polar": true, "nearest_neighbours_Å": {"Hg–Te": 2.79, "Sb–Te": 2.93, "Tl–Te": 3.47}, "neighbours": {"Tl": "8 Te at 3.47 to 4.00 Å and 2 Hg at 3.64 Å [1 more Te at 4.70 Å]", "Hg": "4 Te (1 at 2.79, 1 at 2.81 and 2 at 2.91 Å) and 2 Tl at 3.64 Å [HgTe₄ tetrahedron, angles 101 to 120°]", "Sb": "6 Te at 2.93 to 3.35 Å [SbTe₆ octahedron, uneven bonds, angles 81 to 97°]", "Te1": "2 Hg at 2.91 Å, 2 Sb at 2.93 and 3.35 Å and 2 Tl at 3.47 Å", "Te2": "1 Hg at 2.79 Å, 2 Sb at 3.08 Å and 3 Tl (1 at 3.63 and 2 at 3.68 Å)", "Te3": "1 Hg at 2.81 Å, 2 Sb at 3.14 Å and 3 Tl (2 at 3.55 and 1 at 4.00 Å)"}, "shortest_distances_of_other_pairs_Å": {"Hg–Sb": 3.74}, "lowest_mixture_of_other_formulas": [{"formula": "TlSbTe2", "space_group": "R-3m", "share_of_atoms": 0.667, "formation_energy_eV_per_atom": -0.243, "structure_is_from": "the Materials Project"}, {"formula": "HgTe", "space_group": "F-43m", "share_of_atoms": 0.333, "formation_energy_eV_per_atom": -0.161, "structure_is_from": "the Materials Project"}], "energy_above_that_mixture_meV_per_atom": 19}, "structure": {"cell": {"a": 4.493, "b": 14.68, "c": 11.668}, "sites": [["Tl", "4a", 0, 0.2415, 0], ["Hg", "4a", 0, 0.4532, 0.4807], ["Sb", "4a", 0, 0.0119, 0.7261], ["Te", "4a", 0, 0.0786, 0.4895], ["Te", "4a", 0, 0.351, 0.2788], ["Te", "4a", 0, 0.3644, 0.694]], "relaxed_in": "r²SCAN+rVV10", "before_relaxation": {"source": "a calculated one, made by putting other elements into a structure from the Materials Project or the Crystallography Open Database and relaxing it with the learned potential PET-OMat", "space_group": "Cmc2_1", "cell": {"a": 4.506, "b": 15.453, "c": 11.879}, "sites": [["Tl", "4a", 0, 0.2419, 0], ["Hg", "4a", 0, 0.4581, 0.4595], ["Sb", "4a", 0, 0.0149, 0.6989], ["Te", "4a", 0, 0.0794, 0.4654], ["Te", "4a", 0, 0.3574, 0.2595], ["Te", "4a", 0, 0.3705, 0.67]]}}, "notes_on_the_results": {"notes": ["DFT reaches this structure both by itself and after a learned potential has taken the relaxation's first steps. No distortion of lower symmetry was looked for, except any that an order of spins or orbitals brings, so the crystal may be unstable against one.", "With a gap as narrow as this crystal's, r²SCAN+rVV10 can put the wrong valley lowest, as it does in Ge.", "Through its 8 Te, Tl shares faces with 2 Tl, edges with 4 Tl, 3 Hg and 6 Sb, and corners with 4 Hg and 4 Sb. Through its 4 Te, Hg shares edges with 3 Tl and 4 Sb, and corners with 4 Tl and 2 Hg (Hg–Te–Hg 101°). Through its 6 Te, Sb shares edges with 6 Tl, 4 Hg and 2 Sb, and corners with 4 Tl and 2 Sb (Sb–Te–Sb 137°).", "The formation energy is relative to hcp Tl, solid Hg, rhombohedral Sb and trigonal Te.", "No moments survive from a start with parallel spins.", "The band gap is indirect, from a point near k = (0.22, 0, 0) to the zone-boundary point k = (0, 1, 0). The least direct gap lies at a point near k = (0.22, 0, 0). Here k is in the reciprocal axes of the conventional cell."], "on_the_method": {"known_error": "On compounds with a large volume per atom in our tests, it missed measured formation enthalpies by 0.06 eV per atom and volumes by 1.7% on average. Its competing phases and elements may have used any of our builds. Put on one zero, their energies agreed within 0.13 meV per atom in nine of ten, but about one magnetic run in fifty ended in another state."}}, "run_times": {"relaxation_and_ground_state": ["The learned potential PET-MAD, first guess at the structure, which DFT may not use (12 atoms): 9 s on 4 vCPUs (Intel Xeon).", "Our DFT code, r²SCAN+rVV10 single point, 5 runs (12 atoms): from 13 s (48 k-points) to 41 s (160 k-points) on 4 vCPUs (Intel Xeon 6975P-C), summing to 2.5 min.", "Our DFT code, r²SCAN+rVV10 relaxation, 3 runs (12 atoms): from 40 s (24 k-points, 7 steps) to 67 s (81 k-points, 10 steps) on 4 vCPUs (Intel Xeon), summing to 2.6 min.", "Our DFT code, r²SCAN+rVV10 relaxation (12 atoms, 120 k-points, 7 steps): 6 s on one H100 GPU.", "Our DFT code, r²SCAN+rVV10 single point with band energies, 4 runs (12 atoms, 80 k-points): from 44 s (bands at 10 k-points) to 95 s (bands at 39 k-points) on 4 vCPUs, summing to 4.5 min.", "Our DFT code, r²SCAN+rVV10+SOC single point with band energies (12 atoms, 48 k-points, bands at 11 k-points): 80 s on 4 vCPUs (Intel Xeon 6975P-C).", "Our DFT code, r²SCAN+rVV10+SOC single point with band energies (12 atoms, 48 k-points, with a search for the band edges over many further k-points): 30 s on 16 vCPUs (Intel Xeon).", "Together these used 52 vCPU-minutes and 6 s of an H100."]}}